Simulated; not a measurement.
{"fragment": "OBO", "formula": "BO2", "face": "Ru(10-15)", "about": "Part of a survey of atoms and small clusters of C, B, Si and P, some with N or O, which a precursor or co-reactant might leave in the thermal atomic layer deposition of Ru on itself. The slab was cut from the crystal at rev-vdW-DF2's lattice (a = 2.711, c = 4.276 Å), and is 7.2 Å thick, with its lowest 50% of atoms held. It has narrow (0001) terraces, between steps of both close-packed sorts. In rev-vdW-DF2's tests of this slab with Cl, CO and an adatom, a finer k-mesh than the energies' moved an energy of adsorption by up to 0.01 eV (0.6%), a wider cell (where the site was the same) by 0.01 eV (0.6%), and more held layers by 0.13 eV (7.0%), where the percentages are of those energies' mean size.", "method": "Plane-wave PAW DFT. rev-vdW-DF2 made the structures and vibrations, from starts that learned potentials proposed, and r²SCAN+rVV10, optB88-vdW and RPBE are single points on those structures. optB88-vdW is close kin to rev-vdW-DF2, so their agreement shows little, and RPBE has no dispersion, so it binds large fragments too weakly. A star marks what is adsorbed. Each fragment is alone in its cell on a clean face, where a film that grows is crowded and rough. Energies are electronic, with no zero-point energy unless they say so. The slab is Ru80, with its lowest 40 atoms held, in a cell of 1.35 nm² by 22.5 Å, with a dipole correction. Its k-mesh is 2×2 shifted for structures and 3×3 for energies, which are extrapolated from a Gaussian smearing of 0.2 eV. Each energy had a search for lower electronic states. rev-vdW-DF2's also tested for a magnet, and the other methods have spin only where it found one. Free molecules and solids were relaxed in rev-vdW-DF2 too, in cells and meshes of their own, and each method has one cutoff for them and the slab. Atoms count as bonded within 1.22 times the sum of their covalent radii plus 0.1 Å, and hollows of different stacking aren't told apart. Wavenumbers are with the slab held still, so by the reduced mass the stretch of a bond to one of its atoms is too low, by up to about half where that atom is much the lighter.", "search": "The learned potential PET-MAD relaxed 112 starts, which were made by docking it at random sites. It then tried 64 changes to the lowest. Another learned potential relaxed 144 more starts. DFT relaxed 5 of the proposed structures.", "known_errors": ["Against 9 binding energies of H, O and small molecules on Ru, Rh and Ir, derived from measurements, the mean absolute error was 0.33 eV (29% of the mean size) in rev-vdW-DF2, 0.49 (43%) in r²SCAN+rVV10, 0.33 (29%) in optB88-vdW and 0.29 (25%) in RPBE. In rev-vdW-DF2, all of them were too strong. RPBE's error is mostly that of NH₃ and two alkanes, which it binds too weakly or not at all. In rev-vdW-DF2, 7 differences between them of over 0.2 eV (0.61 on average) were 25% off, and 100% had the right sign. So rev-vdW-DF2 missed our pass mark (0.2 eV and 25%, with differences under 50% off and 85% right in sign). Trends between faces are barely tested. No measured case had a halogen, a precursor or a large ligand, or was on Mo or a compound.", "No measured case had B, Si, P, a bare cluster or a C–C scission, and the error in an energy of formation grows with each atom.", "A random 75 early fragments were searched again, about three times as hard and from another seed. In rev-vdW-DF2 that found a state over 0.1 eV lower (3% of a mean formation energy) in 6 of them, by at most 0.8 eV. The larger ones among them had had about 50 to 65 starts on PET-MAD, where later ones have 112."], "formation_energy_eV": {"reaction": "2 H2O(g) + BH3(g) → OBO* + 3.5 H2(g)", "rev-vdW-DF2": -3.67, "r²SCAN+rVV10": -3.82, "optB88-vdW": -3.68, "RPBE": -2.65, "range": "1.17 eV, 34% of their mean size (0.15 eV without RPBE)", "signs": "agree"}, "in_rev-vdW-DF2": {"bonded": "O to 2 Ru; B to 3 Ru; O to 1 Ru", "bonds_to_the_slab_Å": {"O1–Ru(s)": [2.11, 2.11], "B2–Ru(s)": [2.42, 2.43, 2.53], "O3–Ru(s)": [2.06]}, "own_bonds_Å": {"O1–B2": 1.39, "B2–O3": 1.34}, "bader_charge_e": -0.91, "bader_charges_e": {"O1": -1.28, "B2": 1.67, "O3": -1.3}, "work_function_eV": {"clean": 4.87, "with_it": 5.1}, "d_band_centre_of_the_bonded_atoms_when_clean_eV": -1.45, "largest_move_of_a_slab_atom_Å": 0.06, "wavenumbers_cm-1": "101 180 186 259 269 385 599 882 1313", "poses_and_their_eV_above_it_on_the_structures_mesh": [["O to 2 Ru; B to 3 Ru; O to 1 Ru", 0.0], ["O to 1 Ru; B to 3 Ru; O to 2 Ru", 0.0], ["O to 1 Ru (×2); B to 2 Ru", 0.06], ["O to 2 Ru (×2); B to 5 Ru", 0.22]], "structure_Å": "O1 0.00 0.00 1.11; B2 -1.24 -0.15 0.50; O3 -2.45 -0.27 1.06; Ru(s) 0.93 1.45 -0.10; Ru(s) 1.22 -1.23 -0.10; Ru(s) -1.34 1.22 -1.50; Ru(s) -1.05 -1.49 -1.50; Ru(s) -3.44 -0.37 -0.74"}, "run_times": ["a search for a fragment's poses with the learned potential PET-MAD (83 atoms): 357 s on 16 vCPUs (Intel Xeon).", "relaxations with a learned potential, and not DFT (83 atoms): 17 s on one shared H100.", "rev-vdW-DF2 relaxation of a slab, 6 runs (80 to 83 atoms): 45 to 216 s each on 16 vCPUs (AMD EPYC, Intel Xeon).", "rev-vdW-DF2 single point on a slab, with a search for lower electronic states, 4 runs (80 to 83 atoms): 29 to 704 s each on 16 vCPUs (AMD EPYC, Intel Xeon).", "r²SCAN+rVV10 single point on a slab, with a search for lower electronic states, 2 runs (80 to 83 atoms): 156 to 231 s each on 16 vCPUs (AMD EPYC).", "optB88-vdW single point on a slab, with a search for lower electronic states, 2 runs (80 to 83 atoms): 54 to 129 s each on 16 vCPUs (AMD EPYC, Intel Xeon).", "RPBE single point on a slab, with a search for lower electronic states, 2 runs (80 to 83 atoms): 37 to 107 s each on 16 vCPUs (AMD EPYC).", "rev-vdW-DF2 force constants of an adsorbate by finite differences in the DFT code (83 atoms): 1,187 s on 16 vCPUs (Intel Xeon)."]}